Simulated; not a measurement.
{"formula": "SrCaSn", "space_group": "Pnma", "property": "thermal expansion", "method": {"name": "the quasi-harmonic approximation to first order (Grüneisen's relation), by finite displacements in r²SCAN", "program": "The DFT code for the forces and stresses, with our own scripts for the phonons and their sums", "known_error": "In our test of r²SCAN on 31 insulators without moments, mostly simple and all bonded in three dimensions, the mean coefficient near 300 K was typically 9% from the measured one, and nine in ten were within 20%, while the seven whose axes were compared, all uniaxial, were typically 1 × 10⁻⁶/K off along an axis and 4 at worst, which a crystal that expands more may exceed."}, "notes": ["The phonons are frozen waves at 3 special wavevectors, in supercells of up to 48 atoms, with the crystal pulled and pushed by up to 0.8%.", "The modes and the stiffness are kept as at 0 K, so above 300 K a real crystal's coefficient usually rises further than these do.", "The full quasi-harmonic approximation, which lets the crystal soften as it swells, tends to overshoot in insulators. Here the full approximation takes each frequency as a straight line in the strain. In our test on seven cubic crystals, a fifth to a third of its rise over the first-order value came from that simplification.", "The listed modes are at the volume of 0 K, and their Grüneisen parameters are for pressure from all sides. A single mode's is less sure than a group's, above all at a low frequency.", "Left out are defects, melting and other changes of phase, and any anharmonicity beyond the modes' shift with strain.", "A mean coefficient is over the directions, and at one temperature unless a range is named. The bulk moduli are Reuss's bound. Those at 0 and 300 K are the static lattice's at those temperatures' volumes, so they have only the softening that comes from swelling. The modes are grouped by frequency, and their Grüneisen parameters are weighted by heat capacity. Those, the thermal pressures and any compliances are at the volume of 0 K with zero-point motion, and the mean coefficient is the thermal pressure over three times the modulus there.", "Wavevectors q are in the reciprocal axes of the conventional cell.", "The values leave out spin–orbit coupling."], "caution": "Some of these results are doubtful; see the notes after them.", "values": {"mean_linear_expansion_at_300_K_1e-6_per_K": 15.5, "expansion_by_axis_at_300_K_1e-6_per_K": {"a": 16.8, "b": 17.1, "c": 12.6}, "thermal_pressure_by_axis_at_300_K_MPa_per_K": {"a": 1.4, "b": 1.7, "c": 1.4}, "compliances_at_0_K_per_TPa": {"S11": 21.5, "S22": 21.2, "S33": 23.2, "S12": -4.75, "S13": -3.54, "S23": -8.82}, "mean_linear_expansion_by_temperature_1e-6_per_K": {"100 K": 12.7, "200 K": 15.0, "300 K": 15.5, "400 K": 15.7, "500 K": 15.8, "700 K": 15.9, "1000 K": 15.9, "1300 K": null}, "mean_linear_expansion_from_300_to_1000_K_1e-6_per_K": 15.8, "fully_quasi_harmonic_expansion_at_300_K_1e-6_per_K": 16.6, "mean_gruneisen_parameter_at_300_K": 1.28, "mean_frequency_by_third_of_the_modes_cm-1": {"lowest": 66, "middle": 98, "highest": 172}, "gruneisen_parameter_by_third_of_the_modes": {"lowest": 1.2, "middle": 1.3, "highest": 1.3}, "part_of_mean_expansion_by_third_of_the_modes_1e-6_per_K": {"lowest": 5.1, "middle": 5.4, "highest": 5.0}, "thermal_pressure_at_300_K_MPa_per_K": 1.5, "zero_point_swelling_percent_of_volume": 0.39, "volume_at_300_K_Å3_per_atom": 35.52, "density_at_300_K_g_per_cm3": 3.84, "static_bulk_modulus_GPa": 32, "bulk_modulus_at_0_K_GPa": 32, "bulk_modulus_at_300_K_GPa": 30, "heat_capacity_at_constant_pressure_at_300_K_J_per_K_mol_atoms": 24.7, "specific_heat_at_300_K_J_per_g_K": 0.301, "calculated_wavevectors": [{"at": "q = (1/4, 0, 1/4)", "percent_of_zone": 25.0, "modes_as_cm-1_and_gruneisen_parameter": [[28, 0.1], [33, 1.4], [45, 0.8], [57, 0.9], [60, 1.6], [62, 1.1], [68, 1.3], [76, 1.5], [77, 1.2], [80, 1.1], [84, 1.6], [85, 1.1], [86, 1.4], [86, 1.4], [89, 1.6], [89, 1.5], [92, 1.1], [92, 1.8], [94, 1.6], [99, 1.5], [102, 1.4], [108, 1.3], [115, 1.2], [117, 1.2], [151, 1.1], [154, 1.2], [157, 1.1], [160, 1.1], [172, 1.42], [173, 1.45], [180, 1.34], [182, 1.31], [183, 1.19], [186, 1.34], [187, 1.28], [190, 1.15]]}, {"at": "q = (1/4, 1/4, 1/4)", "percent_of_zone": 50.0, "modes_as_cm-1_and_gruneisen_parameter": [[39, 0.5], [46, 0.7], [57, 1.2], [61, 1.1], [64, 1.6], [70, 1.3], [73, 1.5], [76, 1.5], [76, 1.2], [79, 1.5], [81, 1.4], [81, 1.3], [84, 1.1], [86, 1.2], [89, 1.4], [90, 1.4], [93, 1.6], [97, 1.2], [100, 1.4], [102, 1.4], [104, 1.4], [105, 1.4], [108, 1.3], [111, 1.1], [148, 1.2], [150, 1.2], [153, 1.1], [154, 1.2], [172, 1.59], [173, 1.58], [177, 1.49], [179, 1.55], [186, 1.12], [188, 1.13], [190, 1.09], [192, 1.1]]}, {"at": "q = (1/4, 1/2, 1/4)", "percent_of_zone": 25.0, "modes_as_cm-1_and_gruneisen_parameter": [[59, 1.1], [59, 1.1], [62, 1.2], [62, 1.2], [68, 1.3], [68, 1.3], [71, 1.1], [71, 1.1], [76, 1.4], [76, 1.4], [78, 1.6], [78, 1.6], [86, 1.1], [86, 1.1], [91, 1.6], [91, 1.6], [95, 1.4], [95, 1.4], [100, 1.3], [100, 1.3], [105, 1.2], [105, 1.2], [110, 1.3], [110, 1.3], [146, 1.2], [146, 1.2], [150, 1.2], [150, 1.2], [173, 1.62], [173, 1.62], [176, 1.6], [176, 1.6], [188, 1.02], [188, 1.02], [194, 1.06], [194, 1.06]]}]}, "measured": ["Measured: volume 35.12 Å³/atom (diffraction)."], "structure": {"cell": {"a": 8.455, "b": 5.17, "c": 9.609}, "sites": [["Sr", "4c", 0.0211, 0.25, 0.1821], ["Ca", "4c", 0.1488, 0.25, 0.5714], ["Sn", "4c", 0.2652, 0.25, 0.8916]], "relaxed_in": "r²SCAN", "starting_structure": "a measured one from the Crystallography Open Database"}, "ground_state": {"method": "r²SCAN", "program": "dft", "energy_above_hull_meV_per_atom": 0, "magnetic_order": "none"}, "notes_on_the_results": {"notes": ["As a check, a set that samples the zone more coarsely (2 special wavevectors, in supercells of up to 48 atoms) gives a mean coefficient of 15.6 × 10⁻⁶/K and a mean Grüneisen parameter of 1.28, both at 300 K. Along an axis the two sets' coefficients differ by up to 0.5 × 10⁻⁶/K. Both sets were chosen by the learned potentials PET-OMAD and PET-MAD, which give 12.5 and 16.1 × 10⁻⁶/K for the mean coefficient at 300 K, on structures that the potentials relaxed and DFT didn't.", "By 1300 K its length along an axis has changed by over 1.7%, beyond which this first-order theory isn't trusted. At face value, and if the crystal stays solid, its mean coefficient is 15.9 × 10⁻⁶/K at 1300 K, which isn't counted as a result.", "In the coarser set of wavevectors, the Grüneisen parameters of the groups of modes differ by up to 0.08, and their mean frequencies by up to 2%.", "No mode at these wavevectors has a negative Grüneisen parameter.", "In DFT the crystal has no imaginary mode at the wavevectors that were calculated for these numbers, near the volume that zero-point motion gives it. It is stable throughout the zone in the learned potentials PET-OMAD, PET-MAD and PET-OMat, on structures that the potentials relaxed and DFT didn't.", "A separate calculation of its harmonic spectrum, by frozen waves, found no imaginary mode at its own wavevectors.", "The remaining notes are on the crystal's structure and ground state.", "At its size, the gap in r²SCAN is typically 20 to 40% too narrow, by our tests, and can be under half the real one."]}, "run_times": {"this_property": ["The learned potential PET-OMAD, relaxation, and quasi-harmonic phonons in supercells (12-atom unit cell): 1.7 min on 4 vCPUs (AMD EPYC).", "The learned potential PET-MAD, relaxation, and quasi-harmonic phonons in supercells (12-atom unit cell): 2.2 min on 4 vCPUs (AMD EPYC).", "The learned potential PET-OMat, relaxation, and quasi-harmonic phonons in supercells (12-atom unit cell): 1.9 min on 4 vCPUs (AMD EPYC).", "r²SCAN single point, 28 runs (12 atoms, 144 k-points): 25 to 64 s each on 4 vCPUs (Intel Xeon), summing to 18 min.", "r²SCAN single point, 294 runs (48 atoms): from 59 s (32 k-points) to 5.5 min (40 k-points) on 16 vCPUs, summing to 14 h.", "Together these used 229 vCPU-hours."]}}